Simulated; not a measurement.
{"formula": "Ba2InGaS5", "space_group": "Cmc2_1", "property": "Seebeck coefficient against doping and temperature", "of": {"carriers": "electrons"}, "method": {"name": "Boltzmann equation at a constant relaxation time, on HSE06's bands with spin–orbit coupling, as our own script fitted them to its levels and r²SCAN's", "program": "The DFT code and BoltzTraP2 26.3.1", "known_error": "In our only tests with gaps over 1 eV in r²SCAN, on three oxides and TiCoSb, whose gaps reach 2.2 eV, it fell short of all 14 measured coefficients, typically by a third. Our checks add no k-points between the lines that a note describes, so a value can occasionally be off by several times what they show, above all where many bands cross near an edge, as in a supercell."}, "notes": ["Each mass is that of one parabolic band with as many electrons and the same conductivity or Seebeck coefficient.", "While one sign of carrier conducts, the coefficient depends on how the relaxation time changes with energy, and not on its length. The second set of values has scattering in proportion to the density of states, which in doped crystals missed measurements by more, nearly always falling short, and sometimes had the wrong sign.", "The highest power factor is sought among the dopings of 10¹⁷ to 10²¹ per cm³ that give the coefficient the carriers' own sign, and leave the Fermi level within 0.5 eV of the gap.", "Doping only moves the Fermi level in the static crystal's bands, which is crude at 10²¹ per cm³. Phonon drag and polarons are left out, and whether the crystal can be so doped or so heated isn't calculated.", "The remaining notes are on the crystal's structure and ground state.", "The gap in r²SCAN+rVV10 is typically 20 to 30% too narrow, by our tests."], "caution": "Some of these results are doubtful; see the notes after them.", "values": {"net_doping_per_cm3": [1e+18, 1e+19, 1e+20, 1e+21], "seebeck_coefficient_microvolt_per_K": {"300 K": [-514, -317, -130, -25], "600 K": [-587, -389, -195, -47], "900 K": [-630, -432, -236, -70]}, "seebeck_coefficient_with_scattering_by_density_of_states_microvolt_per_K": {"300 K": [-479, -286, -115, -33], "600 K": [-558, -361, -168, -38], "900 K": [-598, -400, -205, -44]}, "seebeck_coefficient_by_axis_microvolt_per_K": {"a": {"300 K": [-519, -321, -133, -27], "600 K": [-591, -393, -199, -48], "900 K": [-634, -436, -240, -67]}, "b": {"300 K": [-437, -239, -53, -40], "600 K": [-527, -331, -157, -117], "900 K": [-637, -441, -270, -175]}, "c": {"300 K": [-512, -315, -125, 26], "600 K": [-570, -372, -173, 1], "900 K": [-600, -402, -203, null]}}, "conductivity_over_relaxation_time_1e18_per_ohm_m_s": {"300 K": [0.052, 0.52, 5.0, 37], "600 K": [0.048, 0.48, 4.7, 36], "900 K": [0.045, 0.45, 4.4, 34]}, "conductivity_over_relaxation_time_by_axis_1e18_per_ohm_m_s": {"a": {"300 K": [0.13, 1.3, 13, 100], "600 K": [0.12, 1.2, 12, 99], "900 K": [0.12, 1.2, 11, 93]}, "b": {"300 K": [0.0066, 0.062, 0.33, 2.7], "600 K": [0.0034, 0.033, 0.25, 2.9], "900 K": [0.0027, 0.027, 0.24, 3.5]}, "c": {"300 K": [0.022, 0.22, 2.1, 6.3], "600 K": [0.019, 0.19, 1.8, 6.3], "900 K": [0.016, 0.16, 1.5, 6.7]}}, "fermi_level_above_the_conduction_band_bottom_eV": {"300 K": [-0.09, -0.03, 0.06, 0.32], "600 K": [-0.23, -0.11, 0.03, 0.32], "900 K": [-0.39, -0.21, -0.02, 0.31]}, "conductivity_mass_in_electron_masses": {"300 K": [0.54, 0.54, 0.56, 0.76], "600 K": [0.58, 0.58, 0.6, 0.78], "900 K": [0.63, 0.63, 0.65, 0.82]}, "seebeck_mass_in_electron_masses": {"300 K": [1.2, 1.2, 1.1, 0.82], "600 K": [1.0, 1.0, 0.99, 0.79], "900 K": [0.96, 0.96, 0.94, 0.8]}, "highest_power_factor_over_relaxation_time_1e10_W_per_m_K2_s": {"300 K": 8.8, "600 K": 18, "900 K": 28}, "doping_at_that_power_factor_per_cm3": {"300 K": 7e+19, "600 K": 2e+20, "900 K": 2e+20}, "seebeck_coefficient_at_that_power_factor_microvolt_per_K": {"300 K": -162, "600 K": -161, "900 K": -166}, "gap_of_these_bands_eV": 2.66}, "structure": {"cell": {"a": 3.963, "b": 18.193, "c": 12.611}, "sites": [["Ba", "4a", 0, 0.1166, 0], ["Ba", "4a", 0, 0.1289, 0.3721], ["In", "4a", 0, 0.215, 0.659], ["Ga", "4a", 0, 0.4383, 0.2477], ["S", "4a", 0, 0.052, 0.6467], ["S", "4a", 0, 0.2899, 0.0249], ["S", "4a", 0, 0.3157, 0.3016], ["S", "4a", 0, 0.3512, 0.6839], ["S", "4a", 0, 0.4989, 0.4009]], "relaxed_in": "r²SCAN+rVV10", "starting_structure": "a calculated one from the Alexandria database"}, "ground_state": {"method": "r²SCAN+rVV10", "program": "dft", "energy_above_hull_meV_per_atom": 29, "magnetic_order": "none"}, "notes_on_the_results": {"notes": ["The bands are r²SCAN's, corrected by a fit to HSE06's own levels at 36 k-points. Near the edges the fit misses a point that is left out of it by about 4 meV, on average.", "The bands have a gap of 2.66 eV, against a gap of 2.02 eV in r²SCAN with spin–orbit coupling.", "The sums count the calculated bands' states within 1.2 eV of the band edges, with BoltzTraP2's limit on the Fermi function's argument (fd._FD_XMAX) set to 60. For the second set, our script finds the mean squared velocity at each energy in bins of 0.005 meV, on up to eight randomly shifted k-meshes.", "BoltzTraP2 interpolated the bands from 432 k-points that symmetry leaves distinct, and misses further points near the edges by about 2 meV. The crystal's lattice planes lie up to 12.6 Å apart, so each k-point near a band edge was put on a line of 16 across the zone, at right angles to those planes. As a check, the sums were repeated with lines of half as many, and with a Fourier series that is smoother from one line to the next, each time with other random shifts. That changes the given tables of Seebeck coefficients and conductivities by 4% or less, with a coefficient's size taken as at least 86 μV/K and at most 500. Any that it changes by over 5%, or doesn't give, is null, as is an axis's coefficient wherever its conductivity is. So is any mass or power factor that rests on one, or itself changes by over 10%, or whose best doping isn't settled.", "The values without an axis are for grains of all orientations side by side. It can conduct under 5% as well along b as it does at best, so the coefficient there is of little use."]}, "run_times": {"this_property": ["r²SCAN single point, 2 runs (18 atoms): 15 s (20 k-points) and 39 s (80 k-points) on 4 vCPUs (AMD EPYC).", "r²SCAN single point with band energies (18 atoms, 20 k-points, bands at 48 k-points): 24 s on 16 vCPUs (AMD EPYC).", "r²SCAN single point with band energies (18 atoms, 20 k-points, bands at 8 k-points): 23 s on 4 vCPUs (AMD EPYC).", "r²SCAN+SOC single point with band energies, 4 runs (18 atoms, 20 k-points): from 27 s (bands at 6 k-points) to 2.9 min (bands at 92 k-points) on 16 vCPUs (Intel Xeon), summing to 5.1 min.", "Gaussian-process model of a hybrid's correction to the bands, 3 runs: 3 to 4 s each on 4 vCPUs (Intel Xeon), summing to 11 s.", "HSE06+SOC single point with band energies, 3 runs (18 atoms, 10 k-points, light settings): from 2.3 min to 4.1 min (both of those: bands at 9 k-points) on 32 vCPUs (Intel Xeon), summing to 9.9 min.", "r²SCAN+SOC single point with band energies, 3 runs (18 atoms, 20 k-points, bands at 100 k-points): 4.0 to 5.2 min each on 16 vCPUs (Intel Xeon), summing to 13 min.", "BoltzTraP2, band interpolation and Boltzmann transport, 3 runs (18 atoms, 36 bands): from 27 s (224 irreducible k-points) to 35 s (432 irreducible k-points) on 4 vCPUs (AMD EPYC), summing to 92 s.", "Together these used 11 vCPU-hours."]}}